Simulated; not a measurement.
{"formula": "Zn2PN3", "space_group": "Cmc2_1", "property": "quasiparticle band gap", "method": {"name": "G₀W₀ from r²SCAN with the DFT code's correction for the incomplete basis and the self-energy's off-diagonal terms, without phonons or spin–orbit coupling, but for the values that name the coupling", "program": "The DFT code, with the basis correction and the off-diagonal terms from", "known_error": "In our tests on 8 compounds of Zn, G₀W₀ from r²SCAN with the basis correction and the self-energy's diagonal alone missed 4 measured band gaps by 0.3 eV on average (by 11% in the median) and by 0.6 at worst, and was too wide in 3 and too narrow in 1. It lay from 0.13 eV below to 1.20 eV above the 4 measured optical gaps, which excitons can lower, and differed from them by 18% in the median. Spin–orbit coupling was included in those tests. This record also has the off-diagonal terms, which usually narrow the gaps of Zn's oxides. With them and with spin–orbit coupling, in 3 compounds of Zn, G₀W₀ from r²SCAN missed 3 measured band gaps by 0.2 eV on average (by 9% in the median) and by 0.3 at worst, and was too wide in 2 and too narrow in 1."}, "notes": ["For the gap with spin–orbit coupling, each band edge is moved as the coupling moves it in r²SCAN.", "Excitons absorb light below this gap: by some tens of meV in a covalent semiconductor, by up to several tenths of an eV in an oxide, and by 1 to 4 eV where molecular ions or separate groups, such as NO₂⁻ or VO₄³⁻, hold them.", "Coordinates of k are in the reciprocal axes of the conventional cell."], "values": {"band_gap_eV": 4.56, "gap_type": "indirect", "valence_top_at": "near k = (1, 0.32, 0)", "conduction_bottom_at": "Γ", "least_direct_gap_eV": 5.41, "least_direct_gap_at": "Γ", "numerical_error_eV": 0.25, "quasiparticle_weight_at_valence_top": 0.79, "quasiparticle_weight_at_conduction_bottom": 0.83, "gap_between_the_same_states_in_r²SCAN_eV": 3.12, "gap_between_the_same_states_with_bare_exchange_eV": 12.0, "band_gap_with_spin_orbit_eV": 4.56, "least_direct_gap_with_spin_orbit_eV": 5.4}, "measured": ["Measured: band gap 4.2 eV (powder, N K-edge X-ray emission and absorption spectroscopy).", "Measured: optical gap 3.7 eV (at an unstated temperature, by diffuse reflectance spectroscopy, on a powder)."], "structure": {"cell": {"a": 9.329, "b": 5.448, "c": 4.931}, "sites": [["Zn", "8b", 0.1649, 0.1593, 0], ["P", "4a", 0, 0.3401, 0.4871], ["N", "4a", 0, 0.3811, 0.8335], ["N", "8b", 0.1445, 0.1958, 0.4043]], "relaxed_in": "r²SCAN", "starting_structure": "a calculated one from the Materials Project"}, "ground_state": {"method": "r²SCAN", "program": "dft", "energy_above_hull_meV_per_atom": 0, "band_gap_eV": 3.12, "magnetic_order": "none"}, "notes_on_the_results": {"notes": ["On 64 k-points, with the screening and the empty bands cut off at 100 eV, G₀W₀'s gap is an unconverged 4.35 eV between the two states that form the edges with the basis correction, but before the bands mix. Extrapolating the mesh, from 32 and 64 points, changes that by −0.01 eV. The DFT code's own correction for the incomplete basis, taken from two further runs on that finer mesh, one without it and one with it and with the program's own choice of bands and screening cutoff, changes it by +0.29 eV. The self-energy's off-diagonal terms, which let the bands mix, are from one more run on that mesh, and change the gap by −0.06 eV. An edge lies between the mesh's points, where the correction is interpolated. The numerical error is about ±0.25 eV, mostly from the basis. The basis's share of that error isn't measured for this crystal, but is taken as 40% of the correction, and at least 0.25 eV. That of the mixing isn't estimated, and is left out.", "Where r²SCAN mixes Zn's filled 3d levels into the valence top, the off-diagonal terms can undo part of that and raise the top, though no second code has checked by how much.", "The weights Z, the gaps between the same states and any remark on the bands' order are for the states before they mix.", "The compact d levels of Zn converge very slowly with the basis in GW, so where they form a band edge, the gap rests on the DFT code's correction for that basis, and may be off by a few tenths of an eV. Its accuracy isn't established for Zn, where the error may be larger.", "Spin–orbit coupling changes r²SCAN's gap by under 0.02 eV.", "The quasiparticle equation is linearised, but for the off-diagonal terms' effect, which is the difference between its roots with and without them. The weights Z are from the runs without the basis correction.", "The DFT code gives the quasiparticle levels and their correction for the basis, and our own scripts extrapolate them in k-points and interpolate them onto a denser mesh of k-points."]}, "run_times": {"this_property": ["G₀W₀@r²SCAN quasiparticle energies with their ground state, 2 runs (12 atoms, 329 bands, 100 eV screening cutoff): 2.0 min (32 k-points) and 6.6 min (64 k-points) on 4 vCPUs (AMD EPYC).", "r²SCAN single point with band energies, 2 runs (12 atoms, 72 k-points): 8 s (bands at 1 k-point) and 10 s (bands at 13 k-points) on 4 vCPUs (Intel Xeon).", "G₀W₀@r²SCAN quasiparticle energies without the basis correction, with their ground state (12 atoms, 64 k-points, 329 bands, 100 eV screening cutoff): 51 s on 4 vCPUs (Intel Xeon).", "G₀W₀@r²SCAN quasiparticle energies with the basis correction, with their ground state (12 atoms, 64 k-points, 226 bands, 100 eV screening cutoff): 69 s on 4 vCPUs (Intel Xeon).", "G₀W₀@r²SCAN quasiparticle energies with the basis correction and off-diagonal terms, with their ground state (12 atoms, 64 k-points, 226 bands, 100 eV screening cutoff): 2.7 min on 4 vCPUs (Intel Xeon).", "r²SCAN+SOC single point with band energies (12 atoms, 72 k-points, with a search for the band edges): 1.9 min on 16 vCPUs (AMD EPYC).", "Together these used 85 vCPU-minutes."]}}